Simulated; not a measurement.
{"formula": "Y3ScZn8", "space_group": "R3m", "property": "orbital make-up of the electronic states", "method": {"name": "r²SCAN, with Löwdin's projections of the states", "program": "our DFT code", "known_error": "In our tests on 61 crystals, our DFT code and VASP agreed within 0.05 eV on a centre and 1 point on a share nine times in ten, but another choice of orbitals often changes a share by 10 to 60% of itself, and typically moves a centre by 0.1 eV, or by 0.3 for an early metal's d and 0.7 for a metal's p."}, "notes": ["Our DFT code projects the states on free atoms' orbitals, made orthogonal by Löwdin's method, and our own script averages over energy, so counts and shares are approximate.", "A shell's centre is the mean energy of the middle 80% of its filled states, over all its element's atoms, and its marks are the means around their 10% and 90% points. Its count includes its share of the bonds, so a formally empty shell has one too.", "In our tests against measurement (in arXiv:1505.05245 and arXiv:2007.11150), r²SCAN put the d states of Zn and Cd 1.6 to 3.2 eV too high.", "Energies are from the Fermi level, and states are counted down to −17 eV. A shell may have gaps between its marks, so its centre is a mean and needn't be a level. Weight in a distant band can pull a mark far out, and the centre too.", "Densities of states are of both spins, and are converged to about 5%, except beside narrow peaks and in dips. Those at the Fermi level are averaged over about 0.1 eV, so beside a steep edge they take in its tail.", "The rest of the states lies in shells that aren't named, such as most elements' outer s, or in no orbital, as between the atoms. Most metals' empty p shells aren't projected on, so their neighbours' counts and shares take in part of that weight.", "The d shells of Y and Sc are wide enough to take in part of the neighbours' states, so their weight in the filled states and at the Fermi level can be too high."], "structure": {"cell": {"a": 5.372, "c": 26.313}, "sites": [["Y", "3a", 0, 0, 0], ["Y", "3a", 0, 0, 0.1258], ["Y", "3a", 0, 0, 0.5048], ["Sc", "3a", 0, 0, 0.6287], ["Zn", "3a", 0, 0, 0.3144], ["Zn", "3a", 0, 0, 0.8147], ["Zn", "9b", 0.1665, 0.8335, 0.8991], ["Zn", "9b", 0.1677, 0.8323, 0.3967]], "relaxed_in": "r²SCAN", "starting_structure": "a calculated one from the Alexandria database"}, "values": {"filled_shells": {"Y 4d": {"electrons_per_atom": 2.7, "centre_eV": -1.95, "lower_mark_eV": -6.0, "upper_mark_eV": -0.4}, "Sc 3d": {"electrons_per_atom": 2.1, "centre_eV": -1.41, "lower_mark_eV": -4.9, "upper_mark_eV": -0.2}, "Zn 3d": {"electrons_per_atom": 10.0, "centre_eV": -7.39, "lower_mark_eV": -7.9, "upper_mark_eV": -7.0}}, "states_at_the_fermi_level_per_eV_per_atom": 0.58, "mean_states_per_eV_per_atom_in_ranges_from_the_fermi_level": {"−1.5 to 0 eV": 0.54, "−0.3 to 0 eV": 0.43, "0 to 0.3 eV": 0.94, "0 to 1.5 eV": 0.66}, "shares_at_the_fermi_level_percent": {"Y 4d": 45, "Sc 3d": 21, "Zn 3d": 1, "the rest": 33}, "states_at_the_fermi_level_per_eV_per_atom_of_its_element": {"Y 4d": 1.04, "Sc 3d": 1.44, "Zn 3d": 0.012}}, "ground_state": {"method": "r²SCAN", "program": "our DFT code", "energy_above_hull_meV_per_atom": 71, "magnetic_order": "none"}, "notes_on_the_results": {"notes": ["Within 1.5 eV of the Fermi level the density of states, per eV and atom and averaged over about 0.1 eV, is highest (1.13) at +0.30 eV. It stays above half of that from −0.03 to +0.62 eV. Within 1.5 eV of the Fermi level it is lowest (0.16) at the upper end of that range."]}, "run_times": {"this_property": ["Our DFT code, r²SCAN single point with density of states (12 atoms, 8×8×8 k-mesh, 14×14×14 k-mesh for the density of states): 59 s on 16 vCPUs (AMD EPYC)."]}}